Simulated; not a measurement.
{"step": "SiF2I2* → SiF2I* + I*", "face": "CoSi₂(111)", "about": "Part of a network of reactions for the thermal atomic layer deposition of CoSi2 on itself. The slab was cut from the crystal at rev-vdW-DF2's lattice (a = 5.349 Å), and is 10.7 Å thick, with its lowest 50% of atoms held and Si outermost. In rev-vdW-DF2 it had the lowest surface energy of 18 endings of 9 low-index faces that aren't polar, each in its smallest cell, at chemical potentials midway between those of the film's equilibria with its two neighbouring solids. In rev-vdW-DF2's tests of this slab with Cl, CO and an adatom, a finer k-mesh than the energies' moved an energy of adsorption by up to 0.02 eV (1.6%), a wider cell (where the site was the same) by 0.01 eV (1.2%), and more held layers by 0.09 eV (7.5%), where the percentages are of those energies' mean size.", "method": "Plane-wave PAW DFT in our DFT code. rev-vdW-DF2 made the structures and vibrations, from starts that learned potentials proposed, and r²SCAN+rVV10, optB88-vdW and RPBE are single points on those structures. optB88-vdW is close kin to rev-vdW-DF2, so their agreement shows little, and RPBE has no dispersion, so it binds large fragments too weakly. A star marks what is adsorbed. Each fragment is alone in its cell on a clean face, where a film that grows is crowded and rough. Energies are electronic, with no zero-point energy unless they say so. The slab is Co36Si72, with its lowest 54 atoms held, in a cell of 1.12 nm² by 30 Å, with a dipole correction. Its k-mesh is 2×2 shifted for structures and 3×3 shifted for energies, which are extrapolated from a Gaussian smearing of 0.2 eV. Each energy had a search for lower electronic states. rev-vdW-DF2's also tested for a magnet, and the other methods have spin only where it found one. Wavenumbers are with the slab held still, so by the reduced mass the stretch of a bond to one of its atoms is too low, by up to about half where that atom is much the lighter. Reactants and products are each at their lowest found, and apart, from runs that aren't among those timed here. For a metal complex that any cycle doses, a whole silane, H2, O2, O3 and N2O, that is only among the forms in which it lands from the gas. Free molecules and solids were relaxed in rev-vdW-DF2 too, in cells and meshes of their own, and each method has one cutoff for them and the slab. Atoms count as bonded within 1.22 times the sum of their covalent radii plus 0.1 Å, and hollows of different stacking aren't told apart.", "search": "The learned potential PET-MAD began 18 scans and 40 guesses with the bonds half made, and refined the lowest, which it also tried at 24 other places. Another learned potential climbed from 32 copies of the lowest tops. DFT tried 5 of the lowest paths, and a lower one may exist. Moves between sites and conformers are taken to be faster than the step. One calculator jumped between all these structures, which is the likely cause of any warning on its trajectory's energy.", "known_errors": ["Against 15 barriers of small molecules on Ru, Rh, Ir and NiAl, derived from measurements (three are those of functionals that match molecular beams, one of them RPBE), the mean absolute error was 0.41 eV (46% of the mean size) in rev-vdW-DF2, 0.50 (55%) in r²SCAN+rVV10, 0.35 (39%) in optB88-vdW and 0.16 (18%) in RPBE. On average rev-vdW-DF2 put the 7 from the gas 0.56 eV (77%) too low, the 5 splittings on the surface 0.29 eV (31%) too low and the 3 recombinations 0.28 eV (22%) too high. In rev-vdW-DF2, 29 differences between them of over 0.2 eV (0.87 on average) were 58% off, and 86% had the right sign. So rev-vdW-DF2 missed our pass mark (0.2 eV and 25%, with differences under 50% off and 85% right in sign). RPBE met it. Trends between faces are barely tested. No measured case had a halogen, a precursor or a large ligand, or was on Mo or a silicide.", "A random 162 steps were searched again on PET-MAD alone, about three times as hard and from another seed. In rev-vdW-DF2 its top was over 0.1 eV lower (about 14% of a typical barrier) in 24, and that much higher in 11. Only 10 of the lower ones were converged saddles that lead to the products, and those were at most 0.5 eV lower.", "As a test of the program alone, VASP made r²SCAN+rVV10 single points on the same structures for 1099 steps of smaller fragments without spin. Its barriers differed from our DFT code's by a mean 0.004 eV (0.6% of their mean size), and by at most 0.03."], "outcome": "The top is a saddle that was converged on DFT's forces, with a negative curvature along its mode. DFT relaxations from its two sides gave the structures before and after it. Those could stop at 0.05 eV/Å, so either may be a shelf and no true minimum.", "top_above_the_reactants_eV": {"rev-vdW-DF2": 0.4, "r²SCAN+rVV10": 0.34, "optB88-vdW": 0.5, "RPBE": 0.67, "range": "0.33 eV, 69% of their mean size (0.16 eV without RPBE)"}, "top_above_the_free_molecule_eV": {"rev-vdW-DF2": -0.07, "r²SCAN+rVV10": -0.16, "optB88-vdW": -0.09, "RPBE": 0.91, "range": "1.07 eV, 348% of their mean size (0.09 eV without RPBE)", "signs": "differ, but only by RPBE's"}, "reaction_energy_eV": {"rev-vdW-DF2": -1.38, "r²SCAN+rVV10": -1.6, "optB88-vdW": -1.23, "RPBE": -0.99, "range": "0.61 eV, 47% of their mean size (0.37 eV without RPBE)", "signs": "agree"}, "rates": {"about": "By transition-state theory, at kT/h over the highest in free energy of the top and the two sides, with no tunnelling, diffusion or count of equivalent paths. Where two fragments meet, a constant is per site, and is to be multiplied by both coverages. The adsorbate's atoms vibrate harmonically on a rigid slab, with imaginary modes and those under 50 cm⁻¹ raised to that, which understates the entropy of what is loosely bound.", "°C": [200, 300, 400], "forward": {"rev-vdW-DF2_zero_point_change_to_the_top_eV": -0.02, "rev-vdW-DF2_prefactor_over_the_top_at_300_°C_per_s": "3.3e+12", "log10_rate_constant_per_s": {"rev-vdW-DF2": [8.5, 9.2, 9.7], "r²SCAN+rVV10": [9.1, 9.7, 10.2], "optB88-vdW": [7.3, 8.3, 8.9], "RPBE": [5.6, 6.8, 7.7], "range": [3.5, 2.9, 2.5], "range_without_RPBE": [1.8, 1.4, 1.3]}}, "backward": {"rev-vdW-DF2_zero_point_change_to_the_top_eV": -0.01, "rev-vdW-DF2_prefactor_over_the_top_at_300_°C_per_s": "4.4e+12", "log10_rate_constant_per_s": {"rev-vdW-DF2": [-6.2, -2.9, -0.6], "r²SCAN+rVV10": [-8.0, -4.4, -1.8], "optB88-vdW": [-5.7, -2.5, -0.2], "RPBE": [-5.0, -1.9, 0.3], "range": [3.0, 2.5, 2.1], "range_without_RPBE": [2.3, 1.9, 1.6]}}, "from_the_gas": {"about": "Of an ideal gas that is trapped at every collision, and then either leaves or takes this step, on 15 sites a nm².", "collisions_per_site_and_s_at_10_Pa": [4500.0, 4100.0, 3800.0], "log10_chance_per_collision": {"rev-vdW-DF2": [-4.2, -4.1, -4.1], "r²SCAN+rVV10": [-3.3, -3.4, -3.5], "optB88-vdW": [-4.1, -4.0, -4.0], "RPBE": [-14.7, -12.8, -11.4], "range": [11.4, 9.4, 7.9], "range_without_RPBE": [0.9, 0.7, 0.6]}}}, "in_rev-vdW-DF2": {"apart": {"SiF2I2*": "no bond to the slab", "SiF2I*": "Si to 1 Co and 1 Si", "I*": "I to 1 Co and 1 Si"}, "along_the_path": {"before": {"eV_against_the_top_on_the_structures_mesh": -0.42, "parting_Si2–I5_Å": 2.43, "bonded": "no bond to the slab"}, "top": {"eV_against_the_top_on_the_structures_mesh": 0.0, "parting_Si2–I5_Å": 2.67, "bonded": "I to 1 Co and 2 Si"}, "after": {"eV_against_the_top_on_the_structures_mesh": -1.18, "parting_Si2–I5_Å": 3.5, "bonded": "Si to 1 Si; I to 1 Si; I to 1 Co and 1 Si"}}, "at_the_top": {"bonds_to_the_slab_Å": {"I5–Co(s)": [2.63], "I5–Si(s)": [3.03, 3.12]}, "own_bonds_Å": {"F1–Si2": 1.6, "Si2–F3": 1.61, "Si2–I4": 2.45, "Si2–I5": 2.67}, "bader_charge_e": -0.06, "bader_charges_e": {"F1": -0.86, "Si2": 2.22, "F3": -0.85, "I4": -0.4, "I5": -0.17}, "work_function_eV": {"clean": 5.15, "with_it": 5.06}, "d_band_centre_of_the_bonded_atoms_when_clean_eV": -1.26, "largest_move_of_a_slab_atom_Å": 0.22, "wavenumbers_cm-1": "67i 14 30 34 42 49 87 114 135 157 202 328 387 795 864", "structure_Å": "F1 0.00 0.00 2.77; Si2 0.74 1.38 3.10; F3 0.25 1.72 4.60; I4 3.17 1.12 3.38; I5 -0.50 3.53 2.15; Co(s) -0.71 3.30 -0.46; Si(s) 1.28 2.16 -0.01; Si(s) -0.74 5.63 -0.03"}}, "notes": ["SiF2I2* is taken as it lands from the gas, with no full bond from its Si to the slab. A form with one may be much lower, and may be the one in which it lands on another face.", "In RPBE the reactant lies above the free molecule at this structure, so that method's rates here mean little."], "run_times": ["a search for a fragment's poses with the learned potential PET-MAD (113 atoms): 588 s on 16 vCPUs (Intel Xeon).", "a search for a step's saddles with the learned potential PET-MAD (113 atoms): 1,993 s on 16 vCPUs (AMD EPYC).", "rev-vdW-DF2 search for a saddle and its ends in our DFT code, with the learned potential PET-MAD choosing the steps, 2 runs (113 atoms): 1,371 to 2,323 s each on 16 vCPUs (Intel Xeon).", "rev-vdW-DF2 relaxation of a slab in our DFT code (108 atoms): 32 s on 16 vCPUs (AMD EPYC).", "rev-vdW-DF2 single point on a slab in our DFT code, with a search for lower electronic states, 3 runs (108 to 113 atoms): 27 to 625 s each on 16 vCPUs (AMD EPYC, Intel Xeon).", "r²SCAN+rVV10 single point on a slab in our DFT code, with a search for lower electronic states, 2 runs (108 to 113 atoms): 159 to 181 s each on 16 vCPUs (AMD EPYC).", "optB88-vdW single point on a slab in our DFT code, with a search for lower electronic states, 2 runs (108 to 113 atoms): 43 to 221 s each on 16 vCPUs (AMD EPYC, Intel Xeon).", "RPBE single point on a slab in our DFT code, with a search for lower electronic states, 2 runs (108 to 113 atoms): 38 to 132 s each on 16 vCPUs (AMD EPYC, Intel Xeon).", "searches for saddles and their ends with a learned potential, and not DFT (113 atoms): 24 s on one shared H100.", "rev-vdW-DF2 force constants of an adsorbate by finite differences in our DFT code (113 atoms): 560 s on 16 vCPUs (AMD EPYC)."]}